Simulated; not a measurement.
{"formula": "NaSmP2S6", "space_group": "P2_1/c", "property": "refractive index and optical absorption", "method": {"name": "r²SCAN by independent particles, moved to HSE06's gap, without excitons, local fields, phonons or spin–orbit coupling", "program": "our DFT code", "known_error": "We have no test with 4f electrons held in the core, and in our tests on 54 other crystals with direct gaps over 1.2 eV, it missed the refractive index measured below the gap by 3% on average."}, "notes": ["Local fields, which are strong in a molecule or a molecular ion, would lower the index most along its bonds, and can halve the birefringence. The 4f electrons of Sm are held in the core, so every transition from or to them is missing, and the real crystal can absorb light below these onsets.", "The onsets share the error of HSE06's gap. In our tests on six semiconductors with 4f electrons in the core, HSE06's gap was narrower than the measured one, mostly an edge of absorption, by 0.35 eV on average and by up to 0.6.", "The remaining notes are on the crystal's structure and ground state.", "Sm is calculated as trivalent, with its 4f electrons held in the core, so their moment and levels are left out. Its PAW file is pslibrary's, regenerated with an added f projector that was set by agreement with VASP.", "Sm's empty 4f level may really lie below the conduction band, and narrow the gap.", "The gap in r²SCAN is usually too narrow, unless a real 4f level lies inside it."], "values": {"refractive_index_at_long_wavelengths": 2.34, "electronic_permittivity": 5.48, "refractive_index_at_589_nm": 2.45, "refractive_index_at_589_nm_by_polarisation": {"along b": 2.41, "at 9° from a": 2.42, "nearly perpendicular to the ab plane": 2.52}, "birefringence_at_long_wavelengths": 0.095, "birefringence_at_589_nm": 0.109, "abbe_number": 17, "onset_of_direct_absorption_at_1_per_μm_eV": 3.91, "onset_above_band_gap_eV": 0.12, "onset_of_direct_absorption_at_10_per_μm_eV": 4.09, "direct_absorption_at_589_nm_per_μm": 0, "efficiency_of_an_ideal_solar_cell_0.5_μm_thick_by_direct_absorption_percent": 0.1}, "structure": {"cell": {"a": 11.722, "b": 7.356, "c": 11.123, "beta": 111.6}, "sites": [["Na", "4e", 0.1425, 0.1114, 0.3764], ["Sm", "4e", 0.3473, 0.611, 0.5898], ["P", "4e", 0.1926, 0.6147, 0.2456], ["P", "4e", 0.3243, 0.1031, 0.7484], ["S", "4e", 0.0869, 0.5056, 0.3316], ["S", "4e", 0.1215, 0.6991, 0.0607], ["S", "4e", 0.2189, 0.2037, 0.131], ["S", "4e", 0.3049, 0.6863, 0.8523], ["S", "4e", 0.4065, 0.1866, 0.9348], ["S", "4e", 0.4492, 0.5207, 0.1868]], "relaxed_in": "r²SCAN", "starting_structure": "a measured one from the Crystallography Open Database"}, "ground_state": {"method": "r²SCAN", "program": "our DFT code", "energy_above_hull_meV_per_atom": 0, "magnetic_order_without_4f_moments": "none"}, "notes_on_the_results": {"notes": ["Every transition is moved up by 0.65 eV, which makes the least direct gap 3.88 eV, as in HSE06. The band gap in HSE06 is 3.79 eV, and without phonons nothing is absorbed between the two.", "The transition across r²SCAN's least direct gap, at Γ, is forbidden or nearly so: its Kane energy 2|p|²/m is under 0.01 eV. The first transition at that point whose mean Kane energy is 1 eV or more lies 0.18 eV higher.", "Some polarisation reaches 1 per μm at 3.89 eV, and at 3.97 eV all of them do, a spread of 0.08 eV. The first polarisation lies along c and the last nearly perpendicular to the bc plane, 81° apart.", "Up to 11 eV, the mean ε₂, smoothed by 0.1 eV, has peaks of 8.4 at 5.4 eV and 6.7 at 9.0 eV."]}, "run_times": {"this_property": ["Our DFT code, HSE06 single point with band energies (40 atoms, 9 k-points, bands at 10 k-points): 7.0 min on 32 vCPUs (Intel Xeon).", "Our DFT code, r²SCAN single point with independent-particle optics, 2 runs (40 atoms, 24 k-points): 36 s (1 k-point for the optics, 95 empty bands) and 9.3 min (186 empty bands, k·p interpolation between the k-points) on 16 vCPUs (Intel Xeon).", "Together these used 6.4 vCPU-hours."]}}